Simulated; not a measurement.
{"formula": "HfPt", "space_group": "Cmcm", "property": "relaxed structure and ground state", "method": {"name": "B3LYP", "program": "dft", "in_general": "The crystal is relaxed with density functional theory in a plane-wave PAW code, using B3LYP, a hybrid functional that was fitted to molecules, with a fifth of exact exchange, with spin. DFT starts from a learned potential's guess (PET-MAD or PET-OMat) where that lies near the starting structure, and from the starting structure too where the guess goes far. A few collinear magnetic orders are tried wherever a moment survives, and the relaxation keeps the starting symmetry unless such an order lowers it. All this is at 0 K, for perfectly ordered crystals, without zero-point energy, spin–orbit coupling, a Hubbard U or long-range dispersion forces. Here r²SCAN relaxes each crystal first and searches its magnetic orders. B3LYP then relaxes it again on a coarser k-mesh, and its energy is corrected to the usual mesh by the change that r²SCAN shows between the two. In HSE06, where we tested it, that leaves an error of about 2 meV per atom in an insulator, and up to 20 in a metal. Where both functionals give a crystal no moments and a gap of over 0.15 eV, and r²SCAN shows that the coarser mesh displaces its structure, that is corrected in the same way."}, "notes": ["B3LYP began from r²SCAN's result, and ran on a coarser k-mesh. Its energy is corrected to the usual mesh by the change that r²SCAN shows between the two, which in a metal leaves it uncertain by 5 to 20 meV per atom."], "values": {"volume_Å3_per_atom": 19.32, "density_g_per_cm3": 16.05, "formation_energy_eV_per_atom": -1.329, "band_gap_eV": 0.0, "magnetic_order": "none"}, "structure": {"cell": {"a": 3.406, "b": 10.499, "c": 4.323}, "sites": [["Hf", "4c", 0, 0.1418, 0.25], ["Pt", "4c", 0, 0.4064, 0.25]], "relaxed_in": "B3LYP", "starting_structure": "a calculated one from the Materials Project", "before_relaxation": {"space_group": "Cmcm", "cell": {"a": 3.37, "b": 10.32, "c": 4.263}, "sites": [["Hf", "4c", 0, 0.1423, 0.25], ["Pt", "4c", 0, 0.4069, 0.25]]}}, "notes_on_the_results": {"notes": ["Relaxed HfPt: space group Cmcm, 4 atoms in the primitive cell, 19.32 Å³ per atom, 16.05 g/cm³", "Neighbours: Hf has 7 Pt (1 at 2.78, 4 at 2.80 and 2 at 3.00 Å) and 6 Hf (2 at 3.41 and 4 at 3.57 Å). Pt has 7 Hf (1 at 2.78, 4 at 2.80 and 2 at 3.00 Å) and 2 Pt at 2.92 Å.", "Formation energy: −1.329 eV per atom, from hcp Hf (space group P6_3/mmc) and fcc Pt (space group Fm-3m, ferromagnetic in the lowest state that our search found in B3LYP, unlike the real metal).", "Magnetism: no moments. No lower state with moments came from a search in r²SCAN, or from a start with high spins in B3LYP.", "r²SCAN had relaxed the crystal to 18.66 Å³ per atom.", "Band gap (B3LYP): none, so it is a metal."]}, "run_times": {"this_calculation": ["r²SCAN single point, 6 runs (4 atoms): from 9 s (144 k-points, spin-polarised) to 37 s (3,000 k-points) on 4 vCPUs (Intel Xeon), summing to 92 s.", "r²SCAN relaxation (4 atoms, 540 k-points, 5 steps): 4 s on one H100 GPU.", "r²SCAN relaxation (4 atoms, 3,000 k-points, 5 steps): 12 s on 16 vCPUs (AMD EPYC).", "B3LYP single point, 3 runs (4 atoms, 324 k-points): from 1.8 min (spin-polarised) to 3.1 min on 16 vCPUs, summing to 7.4 min.", "B3LYP relaxation (4 atoms, 324 k-points, 9 steps): 6.4 min on 16 vCPUs (AMD EPYC).", "Together these used 3.8 vCPU-hours and 4 s of an H100."]}}